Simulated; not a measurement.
{"series": "Monolayers with Cd on the site of an anion", "what_changes": "the host", "about": "These values are gathered from the members' own records, and the series may have further members that aren't given here. A pair of members is compared in the methods that have both. The methods disagree on it if two put it in opposite orders, each by more than any stated margin, and it's otherwise too close to tell if one is within that margin. Signs are counted likewise. A percentage is null where the mean size is within the margin. Agreement between methods doesn't show that they're right.", "quantities": [{"quantity": "the neutral defect's formation energy, with every element from its own phase, in eV", "methods_and_checks": ["Plane-wave DFT, of single defects or pairs in free-standing monolayers, in cells of 72 to 252 sites at Γ, with no spin–orbit coupling. Each charge's lowest shape and spin was searched for, and charged cells are corrected to a lone defect. HSE06, r²SCAN+rVV10 and rev-vdW-DF2 are relaxed on their own lattices. The screened hybrid, whose exact exchange follows the sheet's screening, is a single point on HSE06's structure. X_Y is X on a site of Y, v a vacancy, ad an adatom and i an interstitial. The levels missed their lab check, by about 15% of the gap against 12 that were measured on substrates, and ordered those no better than chance. HSE06's type of doping was right in 24 of 26 cases. No formation energy was checked against a measurement."], "members": [{"member": "Cd_S in WS₂", "HSE06": 4.1, "r²SCAN+rVV10": 4.11, "rev-vdW-DF2": 3.97}, {"member": "Cd_Se in WSe₂", "HSE06": 3.87, "r²SCAN+rVV10": 3.82, "rev-vdW-DF2": 3.62}, {"member": "Cd_Se in MoSe₂", "HSE06": 3.09, "r²SCAN+rVV10": 3.2, "rev-vdW-DF2": 3.13}, {"member": "Cd_Te in MoTe₂", "HSE06": 2.35, "r²SCAN+rVV10": 2.44, "rev-vdW-DF2": 2.39}, {"member": "Cd_N in h-BN", "HSE06": 8.68, "r²SCAN+rVV10": 8.85, "rev-vdW-DF2": 8.22}], "agreement": {"margin": 0.1, "all methods": {"on_each_member's_sign": {"agree": 5, "disagree": 0}, "on_each_pair's_order": {"agree": 10, "disagree": 0}}, "r²SCAN+rVV10 against HSE06": {"on_each_member's_sign": {"agree": 5, "disagree": 0}, "on_each_pair's_order": {"agree": 10, "disagree": 0}, "mean_difference": 0.066, "mean_absolute_difference_as_percent_of_the_mean_size": 1.9, "mean_absolute_difference_in_changes_between_members_as_percent_of_their_mean_size": 4.0}, "rev-vdW-DF2 against HSE06": {"on_each_member's_sign": {"agree": 5, "disagree": 0}, "on_each_pair's_order": {"agree": 10, "disagree": 0}, "mean_difference": -0.152, "mean_absolute_difference_as_percent_of_the_mean_size": 4.2, "mean_absolute_difference_in_changes_between_members_as_percent_of_their_mean_size": 9.4}}}, {"quantity": "the (+1/0) level, in eV above the middle of each method's own gap", "methods_and_checks": ["Plane-wave DFT, of single defects or pairs in free-standing monolayers, in cells of 72 to 252 sites at Γ, with no spin–orbit coupling. Each charge's lowest shape and spin was searched for, and charged cells are corrected to a lone defect. HSE06, r²SCAN+rVV10 and rev-vdW-DF2 are relaxed on their own lattices. The screened hybrid, whose exact exchange follows the sheet's screening, is a single point on HSE06's structure. X_Y is X on a site of Y, v a vacancy, ad an adatom and i an interstitial. The levels missed their lab check, by about 15% of the gap against 12 that were measured on substrates, and ordered those no better than chance. HSE06's type of doping was right in 24 of 26 cases. No formation energy was checked against a measurement."], "members": [{"member": "Cd_S in WS₂", "note": "HSE06's gap is 2.36 eV.", "HSE06": -0.44, "screened hybrid": -0.45, "r²SCAN+rVV10": -0.44, "rev-vdW-DF2": -0.4}, {"member": "Cd_Se in WSe₂", "note": "HSE06's gap is 2.08 eV.", "HSE06": -0.51, "screened hybrid": -0.5, "r²SCAN+rVV10": -0.5, "rev-vdW-DF2": -0.44}, {"member": "Cd_Se in MoSe₂", "note": "HSE06's gap is 1.98 eV.", "HSE06": -0.65, "screened hybrid": -0.59, "r²SCAN+rVV10": -0.58, "rev-vdW-DF2": -0.49}, {"member": "Cd_Te in MoTe₂", "note": "HSE06's gap is 1.57 eV.", "HSE06": -0.65, "screened hybrid": -0.58, "r²SCAN+rVV10": -0.57, "rev-vdW-DF2": -0.44}, {"member": "Cd_N in h-BN", "note": "Its atoms didn't stay as named."}], "agreement": {"margin": 0.1, "all methods": {"on_each_member's_sign": {"agree": 4, "disagree": 0}, "on_each_pair's_order": {"agree": 0, "disagree": 0, "too_close_to_tell": 6}}, "screened hybrid against HSE06": {"on_each_member's_sign": {"agree": 4, "disagree": 0}, "on_each_pair's_order": {"agree": 2, "disagree": 0, "too_close_to_tell": 4}, "mean_difference": 0.0325, "mean_absolute_difference_as_percent_of_the_mean_size": 6.7, "mean_absolute_difference_in_changes_between_members_as_percent_of_their_mean_size": 37.7}, "r²SCAN+rVV10 against HSE06": {"on_each_member's_sign": {"agree": 4, "disagree": 0}, "on_each_pair's_order": {"agree": 2, "disagree": 0, "too_close_to_tell": 4}, "mean_difference": 0.04, "mean_absolute_difference_as_percent_of_the_mean_size": 7.1, "mean_absolute_difference_in_changes_between_members_as_percent_of_their_mean_size": 39.0}, "rev-vdW-DF2 against HSE06": {"on_each_member's_sign": {"agree": 4, "disagree": 0}, "on_each_pair's_order": {"agree": 0, "disagree": 0, "too_close_to_tell": 6}, "mean_difference": 0.12, "mean_absolute_difference_as_percent_of_the_mean_size": 21.3, "mean_absolute_difference_in_changes_between_members_as_percent_of_their_mean_size": 77.9}}}, {"quantity": "the (0/-1) level, in eV above the middle of each method's own gap", "methods_and_checks": ["Plane-wave DFT, of single defects or pairs in free-standing monolayers, in cells of 72 to 252 sites at Γ, with no spin–orbit coupling. Each charge's lowest shape and spin was searched for, and charged cells are corrected to a lone defect. HSE06, r²SCAN+rVV10 and rev-vdW-DF2 are relaxed on their own lattices. The screened hybrid, whose exact exchange follows the sheet's screening, is a single point on HSE06's structure. X_Y is X on a site of Y, v a vacancy, ad an adatom and i an interstitial. The levels missed their lab check, by about 15% of the gap against 12 that were measured on substrates, and ordered those no better than chance. HSE06's type of doping was right in 24 of 26 cases. No formation energy was checked against a measurement."], "members": [{"member": "Cd_S in WS₂", "note": "HSE06's gap is 2.36 eV.", "HSE06": 0.63, "screened hybrid": 0.65, "r²SCAN+rVV10": 0.64, "rev-vdW-DF2": 0.68}, {"member": "Cd_Se in WSe₂", "note": "HSE06's gap is 2.08 eV.", "HSE06": 0.45, "screened hybrid": 0.47, "r²SCAN+rVV10": 0.47, "rev-vdW-DF2": 0.54}, {"member": "Cd_Se in MoSe₂", "note": "HSE06's gap is 1.98 eV.", "HSE06": 0.62, "screened hybrid": 0.58, "r²SCAN+rVV10": 0.61, "rev-vdW-DF2": 0.62}, {"member": "Cd_Te in MoTe₂", "note": "HSE06's gap is 1.57 eV.", "HSE06": 0.46, "screened hybrid": 0.48, "r²SCAN+rVV10": 0.44, "rev-vdW-DF2": 0.37}, {"member": "Cd_N in h-BN", "note": "HSE06's gap is 5.67 eV.", "HSE06": 1.82, "screened hybrid": 2.18, "r²SCAN+rVV10": 1.52, "rev-vdW-DF2": 1.5}], "agreement": {"margin": 0.1, "all methods": {"on_each_member's_sign": {"agree": 5, "disagree": 0}, "on_each_pair's_order": {"agree": 6, "disagree": 0, "too_close_to_tell": 4}}, "screened hybrid against HSE06": {"on_each_member's_sign": {"agree": 5, "disagree": 0}, "on_each_pair's_order": {"agree": 7, "disagree": 0, "too_close_to_tell": 3}, "mean_difference": 0.076, "mean_absolute_difference_as_percent_of_the_mean_size": 11.6, "mean_absolute_difference_in_changes_between_members_as_percent_of_their_mean_size": 27.5}, "r²SCAN+rVV10 against HSE06": {"on_each_member's_sign": {"agree": 5, "disagree": 0}, "on_each_pair's_order": {"agree": 8, "disagree": 0, "too_close_to_tell": 2}, "mean_difference": -0.06, "mean_absolute_difference_as_percent_of_the_mean_size": 9.0, "mean_absolute_difference_in_changes_between_members_as_percent_of_their_mean_size": 23.0}, "rev-vdW-DF2 against HSE06": {"on_each_member's_sign": {"agree": 5, "disagree": 0}, "on_each_pair's_order": {"agree": 7, "disagree": 0, "too_close_to_tell": 3}, "mean_difference": -0.054, "mean_absolute_difference_as_percent_of_the_mean_size": 13.8, "mean_absolute_difference_in_changes_between_members_as_percent_of_their_mean_size": 33.0}}}]}